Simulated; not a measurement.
{"material": "amorphous SiO₂/largely crystalline HfO₂ with an oxide layer of 75% Ti and 25% Ge", "family": "dipole layers between amorphous silica and largely crystalline hafnia", "design": {"dopant": "Ti", "codopant": "Ge", "share": 25}, "added_cations_1e14_per_cm2": {"Ge": 1.81, "Ti": 5.44}, "method": "Learned potentials made this structure. NEP89 quenched the two films, and PET-MAD relaxed them, and then, with every mass set to 25 u, melted the middle of the stack at 5000 K, held it at 3200 K for 4.5 ps, cooled it to 1400 K in 9 ps and then to 100 K, and relaxed it. r²SCAN at 500 eV (PAW, Γ point, dipole correction) then relaxed it for up to 12 steps, towards 0.12 eV/Å. Atoms tagged 0 stayed where the potentials put them, and those tagged 2 moved as one body. The undoped stacks' and crystalline oxides' values were calculated beforehand in the DFT code, with the same PAW files. A threshold shift is the vacuum step of a blank, which is the same stack with a layer of HfO₂, less this stack's.", "check_against_measurements": "This method missed its check: for six elements, differences between mean shifts were 0.32 V off, where 0.25 was allowed and predicting no change gives 0.44. That supports a large change's direction, and not its size. The other quantities are unchecked. No measured shift was compared for Ge. Measured with Ti alone, in other stacks: about +0.25 V for 1 nm of its oxide (Maeng et al., Applied Physics Letters 96, 082905, 2010).", "limits": "There is no silicon channel, gate metal or fixed charge, and the layer was put at the interface by hand. The potentials have no explicit long-range electrostatics. PET-MAD's energies favour large dipoles more than r²SCAN's do, so it probably exaggerates differences between layers. The slab's free faces can set its gap. The melt's height is fixed by an assumed volume for each oxide, which the added thickness mostly repeats.", "note": "This is one small glass. Its step scatters from glass to glass by 0.6 to 1.2 V, depending on the layer, so only the mean of many is a prediction. A state's shares are as the DFT code divides it among the atoms, and another division would give other shares.", "zero_of_the_shifts": "The blank only adds HfO₂ to HfO₂, which should shift nothing, yet its vacuum step lies 0.26 ± 0.05 V from that of the stack with no layer, for an unknown cause. So the zero of these shifts is unsure by about that much, and those from the blank were mostly more negative than the measured ones. This layer's mean shift is negative from the blank and positive from the stack with no layer, so the calculation doesn't show which way it moves a threshold.", "threshold_shift_of_all_cells_V": {"mean": -0.078, "standard_error": 0.054, "cells": 124, "mean_from_the_stack_with_no_layer": 0.187}, "r2SCAN": {"vacuum_step_hafnia_less_silica_eV": -1.89, "slab_gap_eV": 3.282, "highest_filled_state_shares": {"Si": 0.01, "O": 0.93, "Hf": 0.01, "Ti": 0.05, "Ge": 0.0}, "lowest_empty_state_shares": {"Si": 0.01, "O": 0.19, "Hf": 0.02, "Ti": 0.79, "Ge": 0.0}, "threshold_shift_V": -0.193, "largest_force_left_eV_per_angstrom": 0.066, "dopants": {"Ge": {"effective_coordination_number": 4.47, "oxygen_bond_angstrom": 1.814, "share_of_its_oxygens_on_Si": 0.11, "share_of_its_oxygens_on_Hf": 0.78}, "Ti": {"effective_coordination_number": 4.44, "oxygen_bond_angstrom": 1.886, "share_of_its_oxygens_on_Si": 0.5, "share_of_its_oxygens_on_Hf": 0.36}}, "Si_O_Si_bridges": 42, "oxygens_on_one_Si": 12, "O_O_bonds": 0}, "structure_from_the_learned_potentials": {"cell_angstrom": [10.5, 10.5, 29.0], "elements": "Si Si Si O O Si O Si O O O O O Si O Si O Si O O O Si O O Si O O O O O Si Si Si O Si Si O Si O O O O Si O Si O O O O O Si Si O O O Si Si O O O Si O O Si O O O O O O O O Hf O O O Hf O O O O O O O O O O O Hf Hf O O O O Hf O Hf Hf Hf Hf Hf O O O O Hf O Hf O Hf Hf O O O O Hf O O Hf O Hf Hf Hf O O Hf Hf O Hf Hf O O O O Hf O O O O O O O O O Ti O O O O Ge O O O O Ti O O Ge O Ti O O O Ti Ti O Ti O", "tags": "100000100111101010100010000011111100110000011010001111111110111101101000122212212212222111111221112121211212122211211122211221112212212111221221111111111111111111111111", "positions_angstrom": [[6.038, 4.998, 15.296], [4.351, 6.326, 8.883], [2.448, 8.462, 8.035], [2.838, 4.144, 6.195], [7.627, 9.33, 5.337], [5.653, 1.527, 7.784], [5.167, 0.727, 9.099], [7.677, 0.293, 6.031], [6.146, 0.677, 6.465], [6.425, 3.467, 14.801], [5.391, 6.009, 14.215], [4.116, 9.427, 10.856], [2.542, 7.607, 12.072], [7.079, 5.138, 6.137], [1.559, 8.416, 15.759], [1.261, 4.443, 6.444], [1.718, 5.372, 10.453], [0.442, 7.311, 6.385], [7.325, 7.801, 14.026], [1.574, 8.473, 6.651], [0.241, 3.421, 5.643], [9.214, 2.897, 5.96], [9.334, 1.412, 16.186], [8.537, 1.519, 5.3], [8.112, 7.9, 5.967], [5.745, 7.101, 8.725], [7.882, 7.853, 7.588], [10.353, 6.924, 7.836], [1.03, 2.81, 10.224], [8.613, 9.774, 11.791], [10.468, 7.838, 9.256], [9.482, 10.321, 10.537], [9.138, 5.86, 10.864], [10.211, 7.047, 10.639], [7.291, 6.694, 8.577], [4.309, 4.074, 6.873], [4.945, 8.191, 12.867], [5.663, 7.619, 14.168], [3.362, 9.729, 8.383], [4.557, 2.524, 7.185], [8.149, 4.062, 5.575], [8.451, 0.153, 7.449], [8.473, 1.536, 8.318], [9.562, 9.167, 9.395], [3.872, 10.5, 9.694], [7.405, 5.312, 7.729], [1.491, 8.343, 9.322], [3.285, 7.091, 7.949], [7.002, 2.208, 8.387], [9.685, 7.836, 5.533], [3.609, 8.859, 12.284], [9.734, 4.999, 13.764], [7.836, 6.429, 10.071], [4.086, 6.304, 10.464], [1.792, 1.853, 12.597], [1.503, 1.509, 11.023], [2.46, 1.005, 13.862], [8.906, 1.153, 9.818], [0.472, 0.267, 11.026], [4.376, 4.826, 8.308], [2.812, 6.1, 11.427], [8.923, 5.534, 12.436], [3.159, 5.033, 12.608], [0.77, 4.296, 9.67], [0.984, 4.418, 8.064], [2.866, 1.099, 10.277], [3.305, 2.348, 14.431], [9.368, 2.627, 7.557], [0.629, 4.34, 13.247], [7.318, 6.586, 5.402], [1.026, 5.926, 5.807], [5.529, 4.662, 5.947], [1.347, 9.861, 19.456], [3.782, 6.337, 21.877], [6.269, 1.091, 23.636], [3.782, 9.836, 21.879], [6.613, 2.848, 19.538], [6.312, 6.337, 21.679], [1.064, 6.333, 21.7], [5.16, 4.505, 19.916], [6.268, 4.588, 23.634], [3.47, 1.083, 23.697], [5.198, 1.081, 19.998], [8.709, 8.085, 23.7], [1.024, 4.584, 23.656], [6.269, 8.093, 23.629], [9.039, 2.83, 21.885], [8.472, 9.789, 18.423], [6.73, 9.894, 19.627], [1.026, 6.577, 16.166], [10.415, 8.072, 19.727], [10.451, 4.648, 20.121], [2.751, 6.431, 17.803], [6.311, 9.844, 21.675], [2.321, 6.334, 23.28], [2.453, 8.034, 19.8], [1.381, 6.283, 19.551], [9.226, 4.541, 18.52], [10.156, 1.082, 22.18], [9.275, 1.23, 18.203], [7.562, 9.835, 23.264], [5.454, 9.769, 18.044], [1.066, 9.835, 21.699], [1.359, 0.572, 14.961], [2.509, 4.643, 19.73], [2.321, 2.832, 23.279], [7.294, 5.823, 15.916], [10.154, 4.582, 22.182], [7.69, 8.083, 19.922], [7.562, 6.335, 23.267], [2.321, 9.834, 23.28], [9.038, 9.833, 21.883], [7.732, 1.184, 19.717], [2.475, 1.034, 19.823], [6.314, 2.833, 21.677], [1.451, 2.823, 19.584], [2.901, 9.763, 18.082], [6.477, 10.152, 14.263], [7.562, 2.831, 23.266], [3.469, 8.084, 23.696], [4.9, 4.586, 22.16], [3.995, 4.632, 18.214], [4.003, 8.063, 18.41], [1.066, 2.828, 21.698], [3.784, 2.835, 21.881], [6.622, 6.328, 19.621], [3.945, 1.009, 18.363], [8.03, 2.996, 17.981], [4.899, 8.088, 22.158], [4.901, 1.086, 22.16], [9.532, 9.365, 14.799], [1.025, 8.086, 23.657], [8.708, 4.581, 23.698], [7.7, 4.568, 19.924], [10.155, 8.084, 22.182], [4.958, 8.357, 15.48], [5.166, 8.108, 20.054], [0.39, 10.326, 17.585], [1.025, 1.086, 23.657], [8.711, 1.081, 23.698], [2.895, 2.812, 18.057], [9.039, 6.334, 21.888], [3.468, 4.586, 23.695], [7.282, 8.668, 16.479], [2.314, 4.054, 13.86], [2.114, 5.124, 15.275], [0.047, 2.914, 18.205], [9.012, 3.864, 14.633], [10.473, 0.983, 19.962], [0.47, 9.808, 15.836], [8.285, 6.404, 18.328], [3.117, 10.138, 13.206], [6.726, 1.373, 16.085], [8.472, 1.226, 13.645], [8.225, 2.268, 15.091], [5.329, 2.681, 17.916], [9.976, 6.268, 14.807], [9.011, 8.079, 18.567], [5.271, 6.382, 18.14], [8.208, 9.948, 13.571], [4.798, 4.446, 16.26], [0.327, 5.724, 17.868], [9.72, 4.587, 10.058], [8.255, 7.444, 15.665], [5.221, 2.41, 15.987], [9.776, 7.871, 16.917], [5.886, 9.931, 15.956], [4.358, 0.776, 16.258]]}, "structure_after_r2SCAN": {"cell_angstrom": [10.5, 10.5, 29.0], "elements": "Si Si Si O O Si O Si O O O O O Si O Si O Si O O O Si O O Si O O O O O Si Si Si O Si Si O Si O O O O Si O Si O O O O O Si Si O O O Si Si O O O Si O O Si O O O O O O O O Hf O O O Hf O O O O O O O O O O O Hf Hf O O O O Hf O Hf Hf Hf Hf Hf O O O O Hf O Hf O Hf Hf O O O O Hf O O Hf O Hf Hf Hf O O Hf Hf O Hf Hf O O O O Hf O O O O O O O O O Ti O O O O Ge O O O O Ti O O Ge O Ti O O O Ti Ti O Ti O", "tags": "100000100111101010100010000011111100110000011010001111111110111101101000122212212212222111111221112121211212122211211122211221112212212111221221111111111111111111111111", "positions_angstrom": [[6.123, 4.862, 15.022], [4.351, 6.326, 8.883], [2.448, 8.462, 8.035], [2.838, 4.144, 6.195], [7.627, 9.33, 5.337], [5.653, 1.527, 7.784], [5.191, 0.713, 9.098], [7.677, 0.293, 6.031], [6.146, 0.677, 6.465], [6.513, 3.334, 14.538], [5.497, 5.874, 13.935], [4.11, 9.374, 10.793], [2.546, 7.546, 12.08], [7.079, 5.138, 6.137], [1.635, 8.314, 15.498], [1.261, 4.443, 6.444], [1.693, 5.382, 10.428], [0.442, 7.311, 6.385], [7.427, 7.67, 13.805], [1.574, 8.473, 6.651], [0.241, 3.421, 5.643], [9.214, 2.897, 5.96], [9.395, 1.102, 15.948], [8.537, 1.519, 5.3], [8.112, 7.9, 5.967], [5.745, 7.101, 8.725], [7.882, 7.853, 7.588], [10.353, 6.924, 7.836], [1.047, 2.811, 10.224], [8.637, 9.659, 11.64], [10.493, 7.816, 9.248], [9.534, 10.308, 10.463], [9.113, 5.826, 10.828], [10.169, 7.038, 10.628], [7.291, 6.694, 8.577], [4.309, 4.074, 6.873], [5.012, 8.086, 12.698], [5.765, 7.484, 13.96], [3.362, 9.729, 8.383], [4.557, 2.524, 7.185], [8.149, 4.062, 5.575], [8.451, 0.153, 7.449], [8.473, 1.536, 8.318], [9.65, 9.188, 9.301], [3.891, 10.49, 9.678], [7.405, 5.312, 7.729], [1.524, 8.293, 9.343], [3.285, 7.091, 7.949], [7.002, 2.208, 8.387], [9.685, 7.836, 5.533], [3.652, 8.773, 12.214], [9.781, 4.843, 13.628], [7.808, 6.411, 10.073], [4.089, 6.289, 10.457], [1.878, 1.823, 12.575], [1.531, 1.504, 10.997], [2.58, 0.914, 13.798], [8.932, 1.157, 9.809], [0.498, 0.266, 11.014], [4.376, 4.826, 8.308], [2.811, 6.059, 11.395], [8.885, 5.405, 12.374], [3.194, 4.937, 12.512], [0.762, 4.289, 9.656], [0.984, 4.418, 8.064], [2.897, 1.1, 10.262], [3.481, 2.238, 14.314], [9.368, 2.627, 7.557], [0.65, 4.225, 13.014], [7.318, 6.586, 5.402], [1.026, 5.926, 5.807], [5.529, 4.662, 5.947], [1.467, 9.697, 19.187], [3.879, 6.161, 21.577], [6.366, 0.915, 23.336], [3.879, 9.661, 21.579], [6.691, 2.683, 19.218], [6.408, 6.162, 21.379], [1.161, 6.157, 21.4], [5.25, 4.332, 19.621], [6.365, 4.413, 23.333], [3.566, 0.907, 23.397], [5.294, 0.925, 19.702], [8.806, 7.909, 23.399], [1.12, 4.408, 23.356], [6.366, 7.918, 23.329], [9.135, 2.654, 21.585], [8.573, 9.623, 18.198], [6.825, 9.725, 19.345], [1.134, 6.465, 15.928], [10.506, 7.891, 19.482], [10.535, 4.471, 19.816], [2.829, 6.286, 17.489], [6.408, 9.668, 21.375], [2.417, 6.158, 22.98], [2.554, 7.856, 19.491], [1.465, 6.118, 19.262], [9.311, 4.373, 18.204], [10.253, 0.906, 21.88], [9.369, 1.058, 17.964], [7.658, 9.659, 22.964], [5.557, 9.624, 17.766], [1.162, 9.659, 21.399], [1.446, 0.521, 14.867], [2.6, 4.486, 19.426], [2.417, 2.657, 22.979], [7.369, 5.685, 15.662], [10.25, 4.406, 21.882], [7.774, 7.905, 19.661], [7.658, 6.159, 22.966], [2.417, 9.658, 22.98], [9.135, 9.657, 21.583], [7.817, 1.033, 19.437], [2.575, 0.883, 19.537], [6.41, 2.657, 21.377], [1.535, 2.661, 19.284], [3.008, 9.608, 17.81], [6.49, 9.973, 14.011], [7.658, 2.656, 22.966], [3.566, 7.908, 23.396], [4.997, 4.411, 21.86], [4.072, 4.468, 17.921], [4.098, 7.901, 18.09], [1.163, 2.653, 21.397], [3.881, 2.66, 21.581], [6.708, 6.155, 19.323], [4.035, 0.86, 18.077], [8.11, 2.82, 17.646], [4.996, 7.912, 21.858], [4.998, 0.911, 21.86], [9.626, 9.219, 14.56], [1.122, 7.91, 23.357], [8.804, 4.406, 23.397], [7.792, 4.39, 19.604], [10.251, 7.909, 21.882], [5.051, 8.161, 15.304], [5.258, 7.942, 19.744], [0.485, 10.16, 17.38], [1.122, 0.91, 23.357], [8.808, 0.905, 23.398], [2.966, 2.649, 17.762], [9.136, 6.158, 21.587], [3.564, 4.41, 23.395], [7.399, 8.56, 16.221], [2.322, 3.89, 13.667], [2.124, 4.915, 15.096], [0.13, 2.743, 17.909], [9.144, 3.703, 14.559], [10.576, 0.833, 19.699], [0.528, 9.693, 15.618], [8.372, 6.25, 18.041], [3.208, 10.057, 13.144], [6.751, 1.223, 15.786], [8.48, 1.095, 13.467], [8.299, 2.091, 14.932], [5.399, 2.542, 17.599], [10.061, 6.135, 14.622], [9.107, 7.917, 18.322], [5.354, 6.2, 17.852], [8.247, 9.79, 13.405], [4.858, 4.312, 15.956], [0.402, 5.574, 17.592], [9.708, 4.573, 10.005], [8.361, 7.307, 15.45], [5.234, 2.288, 15.648], [9.886, 7.75, 16.681], [5.94, 9.791, 15.717], [4.43, 0.594, 15.986]]}, "run_times": ["melt and quench of 2 cells with the learned potential PET-MAD, 64 runs (168 atoms): 2,078 to 5,121 s each on 4 vCPUs (AMD EPYC, Intel Xeon).", "r²SCAN relaxation, 128 runs (168 atoms): 101 to 669 s each on 16 vCPUs (AMD EPYC, Intel Xeon).", "HSE06 single point, 4 runs (168 atoms): 376 to 597 s each on 16 vCPUs (AMD EPYC)."]}